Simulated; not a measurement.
{"formula": "Cd(BH4)2", "space_group": "P4_2nm", "property": "spontaneous polarisation and its reversal", "method": {"name": "r²SCAN, with a search for a non-polar structure from which the Berry phase could be followed, at 0 K", "program": "The DFT code, with our own scripts for that search", "known_error": "In our tests on eight crystals a second program repeated the reference's energy within about 4 meV per atom, but those references all had sound paths to their crystals, and lay less than 200 meV per atom above them."}, "notes": ["The reference was relaxed with its symmetry held, and is given with its own axes, origin and order of sites.", "Of two far references that were found, DFT was given only the one that a learned potential, PET-OMat, chose after relaxing each itself. No value here is the potential's.", "References were sought only in the crystal's primitive cell. An antipolar order that needs a larger cell wasn't tried, and could lie far lower, even below the crystal.", "The remaining notes are on the crystal's structure and ground state.", "The gap in r²SCAN is typically 20 to 30% too narrow, by our tests."], "caution": "Some of these results are doubtful; see the notes after them.", "values": {"spontaneous_polarisation_μC_per_cm2": null, "switching_barrier_upper_bound_meV_per_atom": null, "polar_well_depth_upper_bound_meV_per_atom": null, "ideal_switching_field_upper_bound_MV_per_cm": null, "reference_energy_above_the_crystal_meV_per_atom": 488, "reference_structure": {"space_group": "P4_2/nnm", "origin_choice": 2, "cell": {"a": 5.987, "c": 5.016}, "sites": [["Cd", "2a", 0.25, 0.75, 0.25], ["B", "4e", 0, 0, 0.5], ["H", "8l", 0.2, 0.2, 0.5], ["H", "8m", 0.0749, 0.9251, 0.6988]]}}, "structure": {"cell": {"a": 6.014, "c": 5.771}, "sites": [["Cd", "2a", 0, 0, 0], ["B", "4c", 0.2291, 0.2291, 0.2683], ["H", "4c", 0.2042, 0.2042, 0.4733], ["H", "4c", 0.3669, 0.3669, 0.2016], ["H", "8d", 0.054, 0.3017, 0.1892]], "relaxed_in": "r²SCAN", "starting_structure": "a calculated one from the Materials Project"}, "ground_state": {"method": "r²SCAN", "program": "dft", "energy_above_hull_meV_per_atom": 34, "magnetic_order": "none"}, "notes_on_the_results": {"notes": ["No polarisation or barrier is given. The reference is a non-polar structure halfway to the reversed crystal, but it has no gap, or one under 0.15 eV, in r²SCAN (whose gaps are usually too narrow). Each atom is taken straight to a nearby place of its kind in the reversed copy, so routes on which a group turns far, and most on which layers slide, aren't tried.", "The reference lies so high that it says little of how firmly the crystal is polar, and no depth is given for the polar well.", "The search went on to far references, which take a large shear, or a shift of over 1.2 Å for some atom or 0.56 Å as a root mean square. Their paths' values are printed only for comparison, since a real crystal may well not switch by so long a route.", "A far one, in space group P2_1/c, lies 9.6 meV per atom above the crystal. Its unrelaxed path's barrier is 28.4 meV per atom, and it carries 0.9 μC/cm²."]}, "run_times": {"this_property": ["r²SCAN relaxation, 2 runs (22 atoms, 48 k-points): 17 s (11 steps) and 23 s (19 steps) on 4 vCPUs (AMD EPYC).", "r²SCAN relaxation, 9 runs (22 atoms): from 5 s (48 k-points, 2 steps) to 23 s (440 k-points, 6 steps) on 16 vCPUs (AMD EPYC), summing to 1.8 min.", "r²SCAN single point (22 atoms, 192 k-points): 8 s on 4 vCPUs (AMD EPYC).", "r²SCAN single point (22 atoms, 440 k-points): 9 s on 16 vCPUs (AMD EPYC).", "r²SCAN relaxation, unconverged (22 atoms, 48 k-points, 30 steps): 26 s on 16 vCPUs (AMD EPYC).", "The learned potential PET-OMat, screening of polarisation-switching paths (22 atoms, 2 paths): 21 s on 4 vCPUs (AMD EPYC).", "r²SCAN single point with band energies (22 atoms, 48 k-points, bands at 115 k-points): 6 s on 16 vCPUs (AMD EPYC).", "r²SCAN single point with band energies (22 atoms, 48 k-points, bands at 20 k-points): 11 s on 4 vCPUs (AMD EPYC).", "r²SCAN single point with Berry-phase polarisation, 7 runs (22 atoms, 5×5×5 k-mesh): 10 to 17 s each on 4 vCPUs (AMD EPYC), summing to 1.7 min.", "r²SCAN single point with Berry-phase polarisation, 4 runs (22 atoms, 5×5×5 k-mesh): 6 to 8 s each on 16 vCPUs (AMD EPYC), summing to 27 s.", "Together these used 59 vCPU-minutes."]}}